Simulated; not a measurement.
{"formula": "Ti3Nb4Mo2", "space_group": "C2/m", "property": "Bader charges", "method": {"name": "r²SCAN, with Bader's analysis of the density", "program": "our DFT code", "known_error": "In our tests on over 100 crystals, our DFT code's and VASP's mean charges of an element differed by 0.01 e in the median, and by about 0.3 e at most, in perchlorates, where our DFT code's match a calculation with all the electrons."}, "notes": ["Sites are numbered by element in the order of the structure's list, and are given only where an element's atoms differ by 0.05 e or more.", "A Bader charge is not an oxidation state: in a salt it's usually smaller, and in an alloy it also counts how the atoms share the space.", "Our own script averages the atoms' charges, and gives any maximum of the density on a bond between two like atoms of a non-metal or metalloid to those atoms.", "Electrons between the atoms, as in an electride, count as an atom's unless the density has a maximum there."], "values": {"mean_charges_e": {"Ti": 0.96, "Nb": -0.24, "Mo": -0.96}, "charges_of_unlike_sites_e": {"Ti1": 1.04, "Ti2": 0.92, "Nb1": -0.04, "Nb2": -0.43}, "mean_basin_volumes_Å3": {"Ti": 11.6, "Nb": 19.5, "Mo": 20.3}}, "structure": {"cell": {"a": 13.754, "b": 3.225, "c": 7.156, "beta": 104.9}, "sites": [["Ti", "2a", 0, 0, 0], ["Ti", "4i", 0.1208, 0, 0.706], ["Nb", "4i", 0.2142, 0, 0.328], ["Nb", "4i", 0.4507, 0, 0.6534], ["Mo", "4i", 0.3309, 0, 0.9872]], "relaxed_in": "r²SCAN", "starting_structure": "a calculated one from the Alexandria database"}, "ground_state": {"method": "r²SCAN", "program": "our DFT code", "energy_above_hull_meV_per_atom": 58, "magnetic_order": "none"}, "run_times": {"this_property": ["Our DFT code, r²SCAN single point with Bader charges (9 atoms, 648 k-points): 21 s on 16 vCPUs (AMD EPYC)."]}}